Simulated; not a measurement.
{"formula": "MgPtZn11", "space_group": "C2/m", "property": "orbital make-up of the electronic states", "method": {"name": "r²SCAN, with Löwdin's projections of the states", "program": "our DFT code", "known_error": "In our tests on 61 crystals, our DFT code and VASP agreed within 0.05 eV on a centre and 1 point on a share nine times in ten, but another choice of orbitals often changes a share by 10 to 60% of itself, and typically moves a centre by 0.1 eV, or by 0.3 for an early metal's d and 0.7 for a metal's p."}, "notes": ["Our DFT code projects the states on free atoms' orbitals, made orthogonal by Löwdin's method, and our own script averages over energy, so counts and shares are approximate.", "A shell's centre is the mean energy of the middle 80% of its filled states, over all its element's atoms, and its marks are the means around their 10% and 90% points. Its count includes its share of the bonds, so a formally empty shell has one too.", "In our tests against measurement (in arXiv:1505.05245 and arXiv:2007.11150), r²SCAN put the d states of Zn and Cd 1.6 to 3.2 eV too high.", "Energies are from the Fermi level, and states are counted down to −12 eV, or −17 for Zn 3d. A shell may have gaps between its marks, so its centre is a mean and needn't be a level. Weight in a distant band can pull a mark far out, and the centre too.", "Densities of states are of both spins, and are converged to about 5%, except beside narrow peaks and in dips. Those at the Fermi level are averaged over about 0.1 eV, so beside a steep edge they take in its tail.", "These states are calculated without spin–orbit coupling, which would split Pt 5d."], "caution": "Some of these results are doubtful; see the notes after them.", "values": {"filled_shells": {"Pt 5d": {"electrons_per_atom": 9.4, "centre_eV": -4.03, "lower_mark_eV": -6.5, "upper_mark_eV": -2.3}, "Zn 3d": {"electrons_per_atom": 10.0, "centre_eV": -7.94, "lower_mark_eV": -8.7, "upper_mark_eV": -7.4}}, "states_at_the_fermi_level_per_eV_per_atom": 0.29, "mean_states_per_eV_per_atom_in_ranges_from_the_fermi_level": {"−1.5 to 0 eV": 0.26, "−0.3 to 0 eV": 0.28, "0 to 0.3 eV": 0.28, "0 to 1.5 eV": 0.26}, "shares_at_the_fermi_level_percent": {"Pt 5d": 5, "Zn 3d": 2, "the rest": 93}, "states_at_the_fermi_level_per_eV_per_atom_of_its_element": {"Pt 5d": 0.17, "Zn 3d": 0.008}}, "structure": {"cell": {"a": 5.139, "b": 12.6, "c": 6.531, "beta": 112.09}, "sites": [["Mg", "2a", 0, 0, 0], ["Pt", "2c", 0, 0, 0.5], ["Zn", "2d", 0, 0.5, 0.5], ["Zn", "4e", 0.25, 0.25, 0], ["Zn", "8j", 0.1054, 0.3892, 0.2143], ["Zn", "8j", 0.1688, 0.1742, 0.3528]], "relaxed_in": "r²SCAN", "starting_structure": "a calculated one from the Alexandria database"}, "ground_state": {"method": "r²SCAN", "program": "our DFT code", "energy_above_hull_meV_per_atom": 55, "magnetic_order": "none"}, "notes_on_the_results": {"notes": ["Within 1.5 eV of the Fermi level the density of states, per eV and atom and averaged over about 0.1 eV, is highest (0.31) at the lower end of that range. Within 1.5 eV of the Fermi level it is lowest (0.22) at −0.65 eV.", "The rest of the states lies in shells that aren't named, such as most elements' outer s, or in no orbital, as between the atoms. At the Fermi level it is so large that the named shells are a poor description. Most metals' empty p shells aren't projected on, so their neighbours' counts and shares take in part of that weight."]}, "run_times": {"this_property": ["Our DFT code, r²SCAN single point with density of states (13 atoms, 384 k-points, 2,475-point k-mesh for the density of states): 85 s on 16 vCPUs (AMD EPYC)."]}}